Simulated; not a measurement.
{"formula": "Ti3Se2", "space_group": "I4/mmm", "property": "relaxed structure and formation energy", "method": {"name": "r²SCAN+rVV10", "program": "dft", "known_error": "On layered crystals in our tests, it missed measured formation enthalpies by 0.08 eV per atom and volumes by 1.9% on average. Its competing phases and elements may have used any of our builds. Put on one zero, their energies agreed within 0.13 meV per atom in nine of ten, but about one magnetic run in fifty ended in another state."}, "notes": ["A learned potential took the relaxation's first steps, and DFT finished it. No distortion of lower symmetry was looked for, except any that an order of spins or orbitals brings, so the crystal may be unstable against one.", "The hull is built from a list of measured and predicted phases of these elements, in the same method. Most of those were relaxed by a learned potential and then loosely by DFT, which in a few left the potential's cell as it was.", "In our tests the cohesive energies of 22 transition metals missed by 0.4 eV per atom on average, and a compound carries its elements' errors in proportion.", "The states at the Fermi level are averaged over about 0.1 eV.", "A label such as Ti1 counts that element's sites, in the structure's order.", "The formation energy is relative to ω-Ti (lower in r²SCAN+rVV10 than its usual form) and trigonal Se.", "Our list of phases has no other structure of this formula, so none was compared."], "structure": {"cell": {"a": 3.358, "c": 16.481}, "sites": [["Ti", "2a", 0, 0, 0], ["Ti", "4e", 0, 0, 0.4014], ["Se", "4e", 0, 0, 0.1605]], "relaxed_in": "r²SCAN+rVV10", "before_relaxation": {"source": "a guess, made by putting other elements into a known structure and scaling its cell", "space_group": "I4/mmm", "cell": {"a": 3.386, "c": 17.205}, "sites": [["Ti", "2a", 0, 0, 0], ["Ti", "4e", 0, 0, 0.4076], ["Se", "4e", 0, 0, 0.1625]]}}, "values": {"formation_energy_eV_per_atom": -1.06, "energy_above_hull_meV_per_atom": 43, "cohesive_energy_eV_per_atom": 5.09, "band_gap_eV": 0.0, "states_at_fermi_level_per_eV_per_atom": 0.39, "unenhanced_sommerfeld_coefficient_mJ_per_K2_per_mol_of_atoms": 0.91, "density_g_per_cm3": 5.39, "volume_Å3_per_atom": 18.59, "magnetic_order": "none", "dimensions_of_bonding": 2, "is_polar": false, "nearest_neighbours_Å": {"Ti–Se": 2.58}, "neighbours": {"Ti1": "2 Se at 2.65 Å and 12 Ti (8 at 2.88 and 4 at 3.36 Å)", "Ti2": "4 Se at 2.58 Å and 9 Ti (4 at 2.88, 1 at 3.25 and 4 at 3.36 Å)", "Se": "5 Ti (4 at 2.58 and 1 at 2.65 Å)"}, "lowest_mixture_of_other_formulas": [{"formula": "Ti2Se", "space_group": "Pnnm", "share_of_atoms": 0.6, "formation_energy_eV_per_atom": -0.959, "structure_is_from": "the Materials Project"}, {"formula": "TiSe", "space_group": "P-6m2", "share_of_atoms": 0.4, "formation_energy_eV_per_atom": -1.32, "structure_is_by_analogy": true}], "energy_above_that_mixture_meV_per_atom": 43}, "notes_on_the_results": {"notes": ["Through its 2 Se, Ti1 shares corners with 8 Ti (Ti–Se–Ti 67°). Through its 4 Se, Ti2 shares edges with 4 Ti, and corners with 8 Ti (Ti–Se–Ti 67 to 134°).", "The strongest bonds, judged by their lengths, form layers, and the shortest contact between those is Se–Se at 3.79 Å.", "No lower state came from starting with parallel spins. The first, coarse run had moments, which died in the relaxation."]}, "run_times": {"relaxation_and_ground_state": ["The learned potential PET-MAD, first guess at the structure, which DFT may not use (5 atoms): 14 s on 4 vCPUs (AMD EPYC).", "r²SCAN+rVV10 single point, 4 runs (5 atoms): from 7 s (100 k-points, spin-polarised) to 13 s (512 k-points, spin-polarised, light settings) on 4 vCPUs (AMD EPYC), summing to 37 s.", "r²SCAN+rVV10 relaxation, 3 runs (5 atoms): from 9 s (1,125 k-points, 5 steps) to 18 s (512 k-points, spin-polarised, 8 steps) on 16 vCPUs (AMD EPYC), summing to 41 s.", "r²SCAN+rVV10 single point with band energies (5 atoms, 576 k-points, bands at 218 k-points): 13 s on 4 vCPUs (AMD EPYC).", "Together these used 15 vCPU-minutes."]}}